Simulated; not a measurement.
{"formula": "Ca4AsBr5", "space_group": "C2/m", "property": "band gap under pressure", "method": {"name": "r²SCAN+rVV10, from cells of slightly less and more volume with the shape and atoms relaxed, at 0 K", "program": "dft", "known_error": "In our tests of r²SCAN on nine mostly stiff crystals without moments, the gap's dE/d ln V was on average 1.0 eV from the measured one and its dE/dP 7 meV per GPa, though a soft crystal's error per GPa can be many times that."}, "notes": ["The remaining notes are on the crystal's structure and ground state.", "The gap of a halide in r²SCAN+rVV10 is typically 25 to 35% too narrow, by our tests."], "values": {"gap_slope_with_pressure_meV_per_GPa": -80.4, "gap_slope_with_log_volume_eV": 1.99, "least_direct_gap_slope_with_log_volume_eV": 1.89, "hydrostatic_bulk_modulus_GPa": 24.7}, "structure": {"cell": {"a": 18.193, "b": 4.222, "c": 8.247, "beta": 105.53}, "sites": [["Ca", "4i", 0.1636, 0, 0.1048], ["Ca", "4i", 0.497, 0, 0.7597], ["As", "2a", 0, 0, 0], ["Br", "2c", 0, 0, 0.5], ["Br", "4i", 0.3311, 0, 0.1484], ["Br", "4i", 0.3301, 0, 0.655]], "relaxed_in": "r²SCAN+rVV10", "starting_structure": "a calculated one from the Alexandria database"}, "ground_state": {"method": "r²SCAN+rVV10", "program": "dft", "energy_above_hull_meV_per_atom": 2, "band_gap_eV": 2.15, "magnetic_order": "none"}, "notes_on_the_results": {"notes": ["With 2% less and more volume (steps of 0.02 in ln V), and the shape and atoms relaxed, the pressure changes by +0.53 and −0.46 GPa, which is a bulk modulus of 24.7 GPa. Each 1% of volume changes a by 0.26%, b by 0.24% and c by 0.42%, and the angles too.", "The r²SCAN+rVV10 gap changes by −40 meV when squeezed and by +39 meV when stretched, so dE/d ln V is 1.99 eV and dE/dP is −80.4 meV per GPa.", "The least direct gap changes by −38 meV when squeezed and by +38 meV when stretched, so its dE/d ln V is 1.89 eV and its dE/dP is −76.4 meV per GPa."]}, "run_times": {"this_property": ["r²SCAN+rVV10 relaxation in a fixed cell, 7 runs (10 atoms, 135 k-points): from 9 s (3 steps) to 21 s (4 steps) on 16 vCPUs (Intel Xeon), summing to 96 s.", "r²SCAN+rVV10 single point with band energies, 3 runs (10 atoms, 36 k-points, bands at 45 k-points): 6 to 11 s each on 16 vCPUs (Intel Xeon), summing to 23 s.", "Together these used 32 vCPU-minutes."]}}